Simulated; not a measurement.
{"material": "amorphous Al₀.₈La₀.₂O₁.₅ on GaN", "family": "amorphous insulators on GaN and silicon carbide", "design": {"channel": "GaN", "host": "Al", "guest": "La", "share": 0.2, "nitrogen": 0}, "what": "one periodic stack of amorphous Al₀.₈La₀.₂O₁.₅ and GaN(0001), with two interfaces", "formula": "Al40Ga120La10H18N120O84", "method": "Quenched from the melt with the learned potential PET-MAD, and partly relaxed in r²SCAN with the channel's inner planes held. The barriers use this stack's line-up, HSE06 edges for the channel, and dielectric-dependent PBE0 edges for the vibrating glass. The channel is two mirrored halves, whose backs are capped with hydrogen and face each other across a gap.", "check_against_measurements": {"summary": "Barriers for holes were compared with 18 photoemission values from three groups, mostly of simple oxides on GaN. A change of insulator within one group's values was 0.63 eV off, against 1.03 eV for predicting no change, but among the metal oxides alone it was hardly better than predicting no change. Barriers for electrons failed the same check (1.6 eV off, no better than no change), and oxynitrides, the interface's own dipole and the other properties are unchecked.", "properties": {"barrier for holes": {"bar": "missed, with an error in a change of 0.63 eV, where 0.5 was allowed and predicting no change gives 1.03", "least_change_taken_as_resolved": "0.65 eV"}}, "failed": {"barrier for electrons": "an error in a change of 1.63 eV, against a bar of 0.50 and 1.60 for predicting no change"}}, "known_limit": "Against 12 measured cases on GaN and SiC, ten of this method's conduction edges were within about 0.8 eV, as often high as low. MgO's was about 3 eV too low, and that of an oxide of Al and Ti 1.5 eV too high. So a change in the barrier for electrons between insulators was no better than predicting none.", "caveats": ["By our own rule, a cell is partly crystallised if its cations' strongest Bragg peak is over half a perfect crystal's. Glassy ones have 0.15 to 0.4 of it, and some lie between.", "The hybrid's gaps of these glasses can miss those of real films by about 2 eV either way. Silica's is 9.9 eV against a measured 8.9 (Afanas'ev and Stesmans, 2000), and MgO's barriers on GaN are 2.3 eV for holes and 0.1 for electrons, against a measured 1.2 and 2.8 (Supardan and colleagues, 2019)."], "against_photoemission": "This very pair wasn't compared. In the check's Al₂O₃ on GaN, the insulator's conduction edge over the channel's valence edge is 0.13 eV above the median of 3 series of measurements (whose values span 0.8 eV), and the barrier for holes is within 0.1 eV of the median of 2 series of measurements (whose values span 0.8 eV). This design may miss by another amount.", "quench_ps": 13.8, "partly_crystallised": false, "strongest_bragg_peak_of_the_cations": 0.204, "barriers_ev": {"electrons": 2.405, "holes": 1.165}, "r2scan_gap_at_one_k_point_ev": 1.858, "largest_force_left_ev_angstrom": 0.096, "structure_from_learned_potential": {"lattice_angstrom": [[9.567, 5.524, 0.0], [-9.567, 5.524, 0.0], [0.0, 0.0, 47.183]], "sites_fractional": [["Ga", 0.0017, 0.5003, 0.5937], ["Ga", 0.1619, 0.8327, 0.5951], ["Ga", 0.9835, 0.9843, 0.5942], ["Ga", 0.1675, 0.3349, 0.5928], ["Ga", 0.3391, 0.663, 0.5918], ["Ga", 0.3286, 0.1646, 0.5941], ["Ga", 0.5025, 0.4997, 0.5976], ["Ga", 0.67, 0.8405, 0.5968], ["Ga", 0.4924, 0.9936, 0.5961], ["Ga", 0.6683, 0.3316, 0.5928], ["Ga", 0.8301, 0.6639, 0.5961], ["Ga", 0.8315, 0.1696, 0.5924], ["N", 0.1691, 0.6676, 0.582], ["N", 0.3301, 0.999, 0.5814], ["N", 0.1572, 0.1591, 0.5824], ["N", 0.338, 0.4957, 0.5797], ["N", 0.4997, 0.8347, 0.5806], ["N", 0.4984, 0.3311, 0.582], ["N", 0.6647, 0.6691, 0.5827], ["N", 0.8292, 0.0051, 0.5793], ["N", 0.6592, 0.16, 0.5814], ["N", 0.835, 0.4987, 0.5802], ["N", 0.9958, 0.8263, 0.5804], ["N", 0.0004, 0.3343, 0.5803], ["Ga", 0.1669, 0.6672, 0.5398], ["Ga", 0.3333, 0.9997, 0.5398], ["Ga", 0.1648, 0.1649, 0.54], ["Ga", 0.3351, 0.4995, 0.539], ["Ga", 0.5013, 0.8346, 0.5397], ["Ga", 0.4997, 0.3339, 0.54], ["Ga", 0.6662, 0.6673, 0.5409], ["Ga", 0.8323, 1.0, 0.539], ["Ga", 0.665, 0.165, 0.5395], ["Ga", 0.834, 0.5007, 0.5393], ["Ga", 0.9991, 0.8319, 0.5395], ["Ga", 0.0, 0.3335, 0.539], ["N", 0.0, 0.5, 0.526], ["N", 0.1667, 0.8333, 0.526], ["N", 0.0, 0.0, 0.526], ["N", 0.1667, 0.3333, 0.526], ["N", 0.3333, 0.6667, 0.526], ["N", 0.3333, 0.1667, 0.526], ["N", 0.5, 0.5, 0.526], ["N", 0.6667, 0.8333, 0.526], ["N", 0.5, 0.0, 0.526], ["N", 0.6667, 0.3333, 0.526], ["N", 0.8333, 0.6667, 0.526], ["N", 0.8333, 0.1667, 0.526], ["Ga", 0.0, 0.5, 0.4846], ["Ga", 0.1667, 0.8333, 0.4846], ["Ga", 0.0, 0.0, 0.4846], ["Ga", 0.1667, 0.3333, 0.4846], ["Ga", 0.3333, 0.6667, 0.4846], ["Ga", 0.3333, 0.1667, 0.4846], ["Ga", 0.5, 0.5, 0.4846], ["Ga", 0.6667, 0.8333, 0.4846], ["Ga", 0.5, 0.0, 0.4846], ["Ga", 0.6667, 0.3333, 0.4846], ["Ga", 0.8333, 0.6667, 0.4846], ["Ga", 0.8333, 0.1667, 0.4846], ["N", 0.1667, 0.6667, 0.471], ["N", 0.3333, 1.0, 0.471], ["N", 0.1667, 0.1667, 0.471], ["N", 0.3333, 0.5, 0.471], ["N", 0.5, 0.8333, 0.471], ["N", 0.5, 0.3333, 0.471], ["N", 0.6667, 0.6667, 0.471], ["N", 0.8333, 1.0, 0.471], ["N", 0.6667, 0.1667, 0.471], ["N", 0.8333, 0.5, 0.471], ["N", 0.0, 0.8333, 0.471], ["N", 1.0, 0.3333, 0.471], ["Ga", 0.1667, 0.6667, 0.4295], ["Ga", 0.3333, 1.0, 0.4295], ["Ga", 0.1667, 0.1667, 0.4295], ["Ga", 0.3333, 0.5, 0.4295], ["Ga", 0.5, 0.8333, 0.4295], ["Ga", 0.5, 0.3333, 0.4295], ["Ga", 0.6667, 0.6667, 0.4295], ["Ga", 0.8333, 1.0, 0.4295], ["Ga", 0.6667, 0.1667, 0.4295], ["Ga", 0.8333, 0.5, 0.4295], ["Ga", 0.0, 0.8333, 0.4295], ["Ga", 1.0, 0.3333, 0.4295], ["N", 0.0, 0.5, 0.416], ["N", 0.1667, 0.8333, 0.416], ["N", 0.0, 0.0, 0.416], ["N", 0.1667, 0.3333, 0.416], ["N", 0.3333, 0.6667, 0.416], ["N", 0.3333, 0.1667, 0.416], ["N", 0.5, 0.5, 0.416], ["N", 0.6667, 0.8333, 0.416], ["N", 0.5, 0.0, 0.416], ["N", 0.6667, 0.3333, 0.416], ["N", 0.8333, 0.6667, 0.416], ["N", 0.8333, 0.1667, 0.416], ["Ga", 0.0, 0.5, 0.3745], ["Ga", 0.1667, 0.8333, 0.3745], ["Ga", 0.0, 0.0, 0.3745], ["Ga", 0.1667, 0.3333, 0.3745], ["Ga", 0.3333, 0.6667, 0.3745], ["Ga", 0.3333, 0.1667, 0.3745], ["Ga", 0.5, 0.5, 0.3745], ["Ga", 0.6667, 0.8333, 0.3745], ["Ga", 0.5, 0.0, 0.3745], ["Ga", 0.6667, 0.3333, 0.3745], ["Ga", 0.8333, 0.6667, 0.3745], ["Ga", 0.8333, 0.1667, 0.3745], ["N", 0.1667, 0.6667, 0.3609], ["N", 0.3333, 1.0, 0.3609], ["N", 0.1667, 0.1667, 0.3609], ["N", 0.3333, 0.5, 0.3609], ["N", 0.5, 0.8333, 0.3609], ["N", 0.5, 0.3333, 0.3609], ["N", 0.6667, 0.6667, 0.3609], ["N", 0.8333, 1.0, 0.3609], ["N", 0.6667, 0.1667, 0.3609], ["N", 0.8333, 0.5, 0.3609], ["N", 0.0, 0.8333, 0.3609], ["N", 1.0, 0.3333, 0.3609], ["H", 0.3333, 1.0, 0.3393], ["H", 0.1667, 0.1667, 0.3393], ["H", 0.3333, 0.5, 0.3393], ["H", 0.5, 0.8333, 0.3393], ["H", 0.6667, 0.6667, 0.3393], ["H", 0.6667, 0.1667, 0.3393], ["H", 0.8333, 0.5, 0.3393], ["H", 0.0, 0.8333, 0.3393], ["H", 1.0, 0.3333, 0.3393], ["Ga", 0.0044, 0.5002, 0.9963], ["Ga", 0.1727, 0.8357, 0.9993], ["Ga", 0.0102, 0.0006, 0.0007], ["Ga", 0.1658, 0.3342, 0.0014], ["Ga", 0.337, 0.6706, 0.9992], ["Ga", 0.3414, 0.1684, 0.0037], ["Ga", 0.5027, 0.4977, 0.9997], ["Ga", 0.6752, 0.833, 0.0058], ["Ga", 0.5047, 0.0025, 0.0022], ["Ga", 0.6728, 0.3347, 0.002], ["Ga", 0.8362, 0.6772, 0.998], ["Ga", 0.8379, 0.1701, 0.0011], ["N", 0.1694, 0.6658, 0.0126], ["N", 0.3384, 0.0007, 0.015], ["N", 0.172, 0.1687, 0.0149], ["N", 0.3371, 0.503, 0.0122], ["N", 0.5068, 0.8348, 0.0139], ["N", 0.5073, 0.3372, 0.0151], ["N", 0.6652, 0.6628, 0.0146], ["N", 0.8415, 0.0022, 0.0131], ["N", 0.671, 0.1677, 0.0151], ["N", 0.8391, 0.508, 0.0111], ["N", 0.0067, 0.8342, 0.0138], ["N", 0.001, 0.3361, 0.0142], ["Ga", 0.1663, 0.666, 0.0542], ["Ga", 0.3331, 0.9993, 0.0558], ["Ga", 0.1671, 0.1669, 0.0557], ["Ga", 0.3342, 0.5008, 0.0545], ["Ga", 0.4995, 0.833, 0.0558], ["Ga", 0.5012, 0.3343, 0.0559], ["Ga", 0.6666, 0.6645, 0.0559], ["Ga", 0.8357, 0.0017, 0.0556], ["Ga", 0.6671, 0.1669, 0.0559], ["Ga", 0.8356, 0.5022, 0.0539], ["Ga", 0.0012, 0.8331, 0.0549], ["Ga", 0.0003, 0.3348, 0.0551], ["N", 0.0, 0.5, 0.0686], ["N", 0.1667, 0.8333, 0.0686], ["N", 0.0, 0.0, 0.0686], ["N", 0.1667, 0.3333, 0.0686], ["N", 0.3333, 0.6667, 0.0686], ["N", 0.3333, 0.1667, 0.0686], ["N", 0.5, 0.5, 0.0686], ["N", 0.6667, 0.8333, 0.0686], ["N", 0.5, 0.0, 0.0686], ["N", 0.6667, 0.3333, 0.0686], ["N", 0.8333, 0.6667, 0.0686], ["N", 0.8333, 0.1667, 0.0686], ["Ga", 0.0, 0.5, 0.1101], ["Ga", 0.1667, 0.8333, 0.1101], ["Ga", 0.0, 0.0, 0.1101], ["Ga", 0.1667, 0.3333, 0.1101], ["Ga", 0.3333, 0.6667, 0.1101], ["Ga", 0.3333, 0.1667, 0.1101], ["Ga", 0.5, 0.5, 0.1101], ["Ga", 0.6667, 0.8333, 0.1101], ["Ga", 0.5, 0.0, 0.1101], ["Ga", 0.6667, 0.3333, 0.1101], ["Ga", 0.8333, 0.6667, 0.1101], ["Ga", 0.8333, 0.1667, 0.1101], ["N", 0.1667, 0.6667, 0.1237], ["N", 0.3333, 1.0, 0.1237], ["N", 0.1667, 0.1667, 0.1237], ["N", 0.3333, 0.5, 0.1237], ["N", 0.5, 0.8333, 0.1237], ["N", 0.5, 0.3333, 0.1237], ["N", 0.6667, 0.6667, 0.1237], ["N", 0.8333, 1.0, 0.1237], ["N", 0.6667, 0.1667, 0.1237], ["N", 0.8333, 0.5, 0.1237], ["N", 0.0, 0.8333, 0.1237], ["N", 1.0, 0.3333, 0.1237], ["Ga", 0.1667, 0.6667, 0.1651], ["Ga", 0.3333, 1.0, 0.1651], ["Ga", 0.1667, 0.1667, 0.1651], ["Ga", 0.3333, 0.5, 0.1651], ["Ga", 0.5, 0.8333, 0.1651], ["Ga", 0.5, 0.3333, 0.1651], ["Ga", 0.6667, 0.6667, 0.1651], ["Ga", 0.8333, 1.0, 0.1651], ["Ga", 0.6667, 0.1667, 0.1651], ["Ga", 0.8333, 0.5, 0.1651], ["Ga", 0.0, 0.8333, 0.1651], ["Ga", 1.0, 0.3333, 0.1651], ["N", 0.0, 0.5, 0.1787], ["N", 0.1667, 0.8333, 0.1787], ["N", 0.0, 0.0, 0.1787], ["N", 0.1667, 0.3333, 0.1787], ["N", 0.3333, 0.6667, 0.1787], ["N", 0.3333, 0.1667, 0.1787], ["N", 0.5, 0.5, 0.1787], ["N", 0.6667, 0.8333, 0.1787], ["N", 0.5, 0.0, 0.1787], ["N", 0.6667, 0.3333, 0.1787], ["N", 0.8333, 0.6667, 0.1787], ["N", 0.8333, 0.1667, 0.1787], ["Ga", 0.0, 0.5, 0.2202], ["Ga", 0.1667, 0.8333, 0.2202], ["Ga", 0.0, 0.0, 0.2202], ["Ga", 0.1667, 0.3333, 0.2202], ["Ga", 0.3333, 0.6667, 0.2202], ["Ga", 0.3333, 0.1667, 0.2202], ["Ga", 0.5, 0.5, 0.2202], ["Ga", 0.6667, 0.8333, 0.2202], ["Ga", 0.5, 0.0, 0.2202], ["Ga", 0.6667, 0.3333, 0.2202], ["Ga", 0.8333, 0.6667, 0.2202], ["Ga", 0.8333, 0.1667, 0.2202], ["N", 0.1667, 0.6667, 0.2337], ["N", 0.3333, 1.0, 0.2337], ["N", 0.1667, 0.1667, 0.2337], ["N", 0.3333, 0.5, 0.2337], ["N", 0.5, 0.8333, 0.2337], ["N", 0.5, 0.3333, 0.2337], ["N", 0.6667, 0.6667, 0.2337], ["N", 0.8333, 1.0, 0.2337], ["N", 0.6667, 0.1667, 0.2337], ["N", 0.8333, 0.5, 0.2337], ["N", 0.0, 0.8333, 0.2337], ["N", 1.0, 0.3333, 0.2337], ["H", 0.3333, 1.0, 0.2554], ["H", 0.1667, 0.1667, 0.2554], ["H", 0.3333, 0.5, 0.2554], ["H", 0.5, 0.8333, 0.2554], ["H", 0.6667, 0.6667, 0.2554], ["H", 0.6667, 0.1667, 0.2554], ["H", 0.8333, 0.5, 0.2554], ["H", 0.0, 0.8333, 0.2554], ["H", 1.0, 0.3333, 0.2554], ["O", 0.2405, 0.6939, 0.6666], ["Al", 0.1789, 0.8425, 0.9], ["Al", 0.9913, 0.0112, 0.6852], ["O", 0.1611, 0.1091, 0.8381], ["O", 0.3314, 0.432, 0.819], ["O", 0.1329, 0.1879, 0.7709], ["O", 0.2756, 0.2686, 0.6844], ["O", 0.2055, 0.8546, 0.9617], ["O", 0.3624, 0.6471, 0.6303], ["O", 0.1501, 0.3024, 0.9635], ["O", 0.6528, 0.3388, 0.7863], ["O", 0.8293, 0.5021, 0.9171], ["O", 0.9939, 0.4, 0.898], ["O", 0.9074, 0.8222, 0.8207], ["O", 0.8124, 0.682, 0.7683], ["O", 0.0508, 0.1149, 0.7156], ["Al", 0.5469, 0.9759, 0.8953], ["O", 0.239, 0.0343, 0.8919], ["O", 0.605, 0.8994, 0.7993], ["Al", 0.2971, 0.994, 0.649], ["La", 0.505, 0.594, 0.8585], ["O", 0.3004, 0.022, 0.6873], ["O", 0.1037, 0.9353, 0.746], ["Al", 0.5651, 0.3244, 0.7547], ["O", 0.156, 0.7664, 0.8123], ["Al", 0.4746, 0.4945, 0.7954], ["Al", 0.849, 0.3334, 0.6482], ["O", 0.4361, 0.3546, 0.7746], ["O", 0.6777, 0.1362, 0.9125], ["O", 0.2558, 0.4053, 0.7339], ["O", 0.0359, 0.1124, 0.6543], ["Al", 0.1123, 0.9822, 0.864], ["O", 0.9437, 0.4417, 0.772], ["Al", 0.1589, 0.9061, 0.7127], ["O", 0.5539, 0.3074, 0.6797], ["O", 0.6193, 0.5775, 0.8184], ["Al", 0.1141, 0.3076, 0.7099], ["Al", 0.3889, 0.2123, 0.6955], ["O", 0.1272, 0.5782, 0.846], ["O", 0.3924, 0.2164, 0.7329], ["Al", 0.6568, 0.4461, 0.6509], ["O", 0.5351, 0.6351, 0.7699], ["O", 0.5079, 0.0009, 0.9625], ["O", 0.4204, 0.7512, 0.8406], ["Al", 0.8504, 0.6474, 0.8976], ["O", 0.3556, 0.1987, 0.9645], ["Al", 0.5809, 0.907, 0.8375], ["O", 0.8125, 0.9628, 0.6798], ["Al", 0.7626, 0.8665, 0.8905], ["O", 0.4322, 0.9602, 0.6361], ["La", 0.9699, 0.2056, 0.9255], ["O", 0.5855, 0.035, 0.8599], ["Al", 0.2633, 0.6966, 0.8219], ["O", 0.7078, 0.6823, 0.8952], ["O", 0.1168, 0.3277, 0.8538], ["O", 0.8185, 0.6157, 0.6334], ["O", 0.1448, 0.6762, 0.9117], ["Al", 0.8341, 0.0194, 0.6439], ["O", 0.7029, 0.8603, 0.8519], ["Al", 0.1968, 0.5193, 0.6496], ["O", 0.1614, 0.4404, 0.6835], ["O", 0.3859, 0.335, 0.8674], ["Al", 0.8145, 0.4027, 0.8], ["O", 0.2027, 0.3688, 0.6313], ["Al", 0.3389, 0.2191, 0.8963], ["Al", 0.6575, 0.1521, 0.9488], ["O", 0.9415, 0.9588, 0.872], ["O", 0.0533, 0.0223, 0.9613], ["O", 0.6343, 0.8828, 0.6341], ["Al", 0.2023, 0.1846, 0.9516], ["La", 0.0491, 0.7125, 0.769], ["O", 0.6794, 0.7495, 0.7175], ["Al", 0.2928, 0.287, 0.7517], ["O", 0.8429, 0.4036, 0.6807], ["O", 0.1119, 0.821, 0.864], ["O", 0.741, 0.5603, 0.6821], ["O", 0.0169, 0.4772, 0.6341], ["Al", 0.2483, 0.2874, 0.8438], ["O", 0.147, 0.7432, 0.72], ["Al", 0.0201, 0.6715, 0.8408], ["La", 0.9982, 0.6619, 0.6671], ["Al", 0.8475, 0.3024, 0.7465], ["O", 0.819, 0.7578, 0.9656], ["O", 0.8719, 0.5805, 0.8651], ["O", 0.1478, 0.8526, 0.6339], ["La", 0.0403, 0.3126, 0.8043], ["O", 0.8092, 0.1607, 0.9629], ["La", 0.3015, 0.6497, 0.7136], ["Al", 0.7767, 0.0203, 0.786], ["O", 0.8375, 0.1773, 0.6337], ["Al", 0.5173, 0.3318, 0.9481], ["O", 0.5025, 0.7968, 0.6841], ["O", 0.4801, 0.8323, 0.7436], ["Al", 0.9308, 0.8753, 0.9402], ["O", 0.8849, 0.0752, 0.8158], ["O", 0.0072, 0.4736, 0.9586], ["O", 0.5009, 0.2921, 0.913], ["Al", 0.4766, 0.7583, 0.7761], ["O", 0.8426, 0.9609, 0.7589], ["O", 0.9537, 0.2844, 0.7226], ["Al", 0.9985, 0.5304, 0.9248], ["O", 0.7905, 0.1677, 0.7715], ["O", 0.3685, 0.7126, 0.9602], ["O", 0.2068, 0.2284, 0.9164], ["Al", 0.7017, 0.4056, 0.7031], ["Al", 0.3487, 0.8561, 0.947], ["O", 0.377, 0.9079, 0.911], ["O", 0.8665, 0.898, 0.6254], ["Al", 0.1449, 0.4769, 0.8739], ["Al", 0.7908, 0.6651, 0.8053], ["O", 0.8901, 0.581, 0.8113], ["La", 0.6853, 0.9621, 0.7205], ["O", 0.5873, 0.8394, 0.9016], ["O", 0.3042, 0.6613, 0.788], ["O", 0.852, 0.3283, 0.8293], ["Al", 0.0232, 0.0387, 0.7508], ["O", 0.3044, 0.1502, 0.6343], ["O", 0.0183, 0.8704, 0.6892], ["O", 0.7016, 0.3329, 0.6316], ["O", 0.85, 0.9576, 0.9224], ["O", 0.5165, 0.4846, 0.9602], ["Al", 0.4324, 0.8067, 0.651], ["Al", 0.8805, 0.9449, 0.837], ["La", 0.4577, 0.6242, 0.9277], ["La", 0.7623, 0.3322, 0.8738], ["O", 0.9918, 0.8019, 0.9146], ["O", 0.6918, 0.2877, 0.7312], ["O", 0.6421, 0.2945, 0.9631], ["O", 0.3121, 0.5421, 0.8904], ["Al", 0.6719, 0.6423, 0.745], ["Al", 0.214, 0.2372, 0.6502], ["O", 0.6362, 0.4772, 0.7324], ["La", 0.665, 0.7132, 0.6678], ["O", 0.5356, 0.491, 0.6362]]}, "structure_after_r2scan": {"lattice_angstrom": [[9.567, 5.524, 0.0], [-9.567, 5.524, 0.0], [0.0, 0.0, 47.183]], "sites_fractional": [["Ga", 0.9986, 0.5001, 0.5937], ["Ga", 0.1598, 0.8328, 0.5951], ["Ga", 0.982, 0.9848, 0.5944], ["Ga", 0.1656, 0.3352, 0.5929], ["Ga", 0.3369, 0.6629, 0.5921], ["Ga", 0.3264, 0.1649, 0.5942], ["Ga", 0.5012, 0.5, 0.5972], ["Ga", 0.6695, 0.8405, 0.597], ["Ga", 0.4905, 0.9928, 0.5963], ["Ga", 0.6655, 0.3309, 0.5927], ["Ga", 0.8287, 0.6637, 0.5959], ["Ga", 0.8297, 0.1697, 0.5927], ["N", 0.1668, 0.6673, 0.582], ["N", 0.3287, 0.9993, 0.5814], ["N", 0.1555, 0.1598, 0.5822], ["N", 0.3362, 0.4962, 0.5798], ["N", 0.4978, 0.8342, 0.5808], ["N", 0.4962, 0.3309, 0.5818], ["N", 0.6638, 0.6694, 0.5824], ["N", 0.8279, 0.0058, 0.5793], ["N", 0.6574, 0.1595, 0.5814], ["N", 0.8326, 0.4977, 0.5799], ["N", 0.9942, 0.8269, 0.5803], ["N", 0.9984, 0.3344, 0.5803], ["Ga", 0.1666, 0.6672, 0.5399], ["Ga", 0.3332, 0.9998, 0.54], ["Ga", 0.1645, 0.165, 0.5401], ["Ga", 0.335, 0.4997, 0.5392], ["Ga", 0.501, 0.8345, 0.5399], ["Ga", 0.4993, 0.3338, 0.5401], ["Ga", 0.6662, 0.6675, 0.5408], ["Ga", 0.8321, 0.0002, 0.5391], ["Ga", 0.6647, 0.1648, 0.5397], ["Ga", 0.8338, 0.5007, 0.5393], ["Ga", 0.9989, 0.832, 0.5396], ["Ga", 0.9997, 0.3335, 0.5391], ["N", 0.0, 0.5, 0.526], ["N", 0.1667, 0.8333, 0.526], ["N", 0.0, 0.0, 0.526], ["N", 0.1667, 0.3333, 0.526], ["N", 0.3333, 0.6667, 0.526], ["N", 0.3333, 0.1667, 0.526], ["N", 0.5, 0.5, 0.526], ["N", 0.6667, 0.8333, 0.526], ["N", 0.5, 0.0, 0.526], ["N", 0.6667, 0.3333, 0.526], ["N", 0.8333, 0.6667, 0.526], ["N", 0.8333, 0.1667, 0.526], ["Ga", 0.0, 0.5, 0.4846], ["Ga", 0.1667, 0.8333, 0.4846], ["Ga", 0.0, 0.0, 0.4846], ["Ga", 0.1667, 0.3333, 0.4846], ["Ga", 0.3333, 0.6667, 0.4846], ["Ga", 0.3333, 0.1667, 0.4846], ["Ga", 0.5, 0.5, 0.4846], ["Ga", 0.6667, 0.8333, 0.4846], ["Ga", 0.5, 0.0, 0.4846], ["Ga", 0.6667, 0.3333, 0.4846], ["Ga", 0.8333, 0.6667, 0.4846], ["Ga", 0.8333, 0.1667, 0.4846], ["N", 0.1667, 0.6667, 0.471], ["N", 0.3333, 1.0, 0.471], ["N", 0.1667, 0.1667, 0.471], ["N", 0.3333, 0.5, 0.471], ["N", 0.5, 0.8333, 0.471], ["N", 0.5, 0.3333, 0.471], ["N", 0.6667, 0.6667, 0.471], ["N", 0.8333, 1.0, 0.471], ["N", 0.6667, 0.1667, 0.471], ["N", 0.8333, 0.5, 0.471], ["N", 0.0, 0.8333, 0.471], ["N", 1.0, 0.3333, 0.471], ["Ga", 0.1667, 0.6667, 0.4295], ["Ga", 0.3333, 1.0, 0.4295], ["Ga", 0.1667, 0.1667, 0.4295], ["Ga", 0.3333, 0.5, 0.4295], ["Ga", 0.5, 0.8333, 0.4295], ["Ga", 0.5, 0.3333, 0.4295], ["Ga", 0.6667, 0.6667, 0.4295], ["Ga", 0.8333, 1.0, 0.4295], ["Ga", 0.6667, 0.1667, 0.4295], ["Ga", 0.8333, 0.5, 0.4295], ["Ga", 0.0, 0.8333, 0.4295], ["Ga", 1.0, 0.3333, 0.4295], ["N", 0.0, 0.5, 0.416], ["N", 0.1667, 0.8333, 0.416], ["N", 0.0, 0.0, 0.416], ["N", 0.1667, 0.3333, 0.416], ["N", 0.3333, 0.6667, 0.416], ["N", 0.3333, 0.1667, 0.416], ["N", 0.5, 0.5, 0.416], ["N", 0.6667, 0.8333, 0.416], ["N", 0.5, 0.0, 0.416], ["N", 0.6667, 0.3333, 0.416], ["N", 0.8333, 0.6667, 0.416], ["N", 0.8333, 0.1667, 0.416], ["Ga", 0.0, 0.5, 0.3745], ["Ga", 0.1667, 0.8333, 0.3745], ["Ga", 0.0, 0.0, 0.3745], ["Ga", 0.1667, 0.3333, 0.3745], ["Ga", 0.3333, 0.6667, 0.3745], ["Ga", 0.3333, 0.1667, 0.3745], ["Ga", 0.5, 0.5, 0.3745], ["Ga", 0.6667, 0.8333, 0.3745], ["Ga", 0.5, 0.0, 0.3745], ["Ga", 0.6667, 0.3333, 0.3745], ["Ga", 0.8333, 0.6667, 0.3745], ["Ga", 0.8333, 0.1667, 0.3745], ["N", 0.1667, 0.6667, 0.3609], ["N", 0.3333, 1.0, 0.3609], ["N", 0.1667, 0.1667, 0.3609], ["N", 0.3333, 0.5, 0.3609], ["N", 0.5, 0.8333, 0.3609], ["N", 0.5, 0.3333, 0.3609], ["N", 0.6667, 0.6667, 0.3609], ["N", 0.8333, 1.0, 0.3609], ["N", 0.6667, 0.1667, 0.3609], ["N", 0.8333, 0.5, 0.3609], ["N", 0.0, 0.8333, 0.3609], ["N", 1.0, 0.3333, 0.3609], ["H", 0.3333, 1.0, 0.3393], ["H", 0.1667, 0.1667, 0.3393], ["H", 0.3333, 0.5, 0.3393], ["H", 0.5, 0.8333, 0.3393], ["H", 0.6667, 0.6667, 0.3393], ["H", 0.6667, 0.1667, 0.3393], ["H", 0.8333, 0.5, 0.3393], ["H", 0.0, 0.8333, 0.3393], ["H", 1.0, 0.3333, 0.3393], ["Ga", 0.0037, 0.5004, 0.996], ["Ga", 0.1712, 0.8357, 0.9995], ["Ga", 0.0087, 0.0024, 0.0005], ["Ga", 0.1649, 0.3349, 0.0015], ["Ga", 0.3377, 0.672, 0.999], ["Ga", 0.3406, 0.1673, 0.0031], ["Ga", 0.5012, 0.4967, 0.9995], ["Ga", 0.6824, 0.8311, 0.0019], ["Ga", 0.5041, 0.0001, 0.0018], ["Ga", 0.6713, 0.3343, 0.0014], ["Ga", 0.8321, 0.6789, 0.9988], ["Ga", 0.8356, 0.1693, 0.0011], ["N", 0.1691, 0.666, 0.0127], ["N", 0.3386, 0.0004, 0.0149], ["N", 0.1723, 0.1691, 0.0147], ["N", 0.3365, 0.5035, 0.0122], ["N", 0.5113, 0.8344, 0.0129], ["N", 0.5059, 0.3361, 0.0148], ["N", 0.6623, 0.66, 0.0153], ["N", 0.8412, 0.0032, 0.0133], ["N", 0.6692, 0.1677, 0.015], ["N", 0.8378, 0.5088, 0.0106], ["N", 0.0049, 0.835, 0.0136], ["N", 0.9995, 0.3361, 0.0141], ["Ga", 0.1663, 0.6659, 0.0541], ["Ga", 0.3334, 0.9996, 0.0556], ["Ga", 0.167, 0.1669, 0.0555], ["Ga", 0.3343, 0.501, 0.0544], ["Ga", 0.5012, 0.833, 0.0548], ["Ga", 0.5011, 0.3343, 0.0556], ["Ga", 0.6659, 0.6651, 0.0559], ["Ga", 0.8347, 0.0009, 0.0552], ["Ga", 0.6667, 0.1668, 0.0557], ["Ga", 0.8352, 0.5023, 0.0536], ["Ga", 0.001, 0.8333, 0.0548], ["Ga", 0.9999, 0.3346, 0.055], ["N", 0.0, 0.5, 0.0686], ["N", 0.1667, 0.8333, 0.0686], ["N", 0.0, 0.0, 0.0686], ["N", 0.1667, 0.3333, 0.0686], ["N", 0.3333, 0.6667, 0.0686], ["N", 0.3333, 0.1667, 0.0686], ["N", 0.5, 0.5, 0.0686], ["N", 0.6667, 0.8333, 0.0686], ["N", 0.5, 0.0, 0.0686], ["N", 0.6667, 0.3333, 0.0686], ["N", 0.8333, 0.6667, 0.0686], ["N", 0.8333, 0.1667, 0.0686], ["Ga", 0.0, 0.5, 0.1101], ["Ga", 0.1667, 0.8333, 0.1101], ["Ga", 0.0, 0.0, 0.1101], ["Ga", 0.1667, 0.3333, 0.1101], ["Ga", 0.3333, 0.6667, 0.1101], ["Ga", 0.3333, 0.1667, 0.1101], ["Ga", 0.5, 0.5, 0.1101], ["Ga", 0.6667, 0.8333, 0.1101], ["Ga", 0.5, 0.0, 0.1101], ["Ga", 0.6667, 0.3333, 0.1101], ["Ga", 0.8333, 0.6667, 0.1101], ["Ga", 0.8333, 0.1667, 0.1101], ["N", 0.1667, 0.6667, 0.1237], ["N", 0.3333, 1.0, 0.1237], ["N", 0.1667, 0.1667, 0.1237], ["N", 0.3333, 0.5, 0.1237], ["N", 0.5, 0.8333, 0.1237], ["N", 0.5, 0.3333, 0.1237], ["N", 0.6667, 0.6667, 0.1237], ["N", 0.8333, 1.0, 0.1237], ["N", 0.6667, 0.1667, 0.1237], ["N", 0.8333, 0.5, 0.1237], ["N", 0.0, 0.8333, 0.1237], ["N", 1.0, 0.3333, 0.1237], ["Ga", 0.1667, 0.6667, 0.1651], ["Ga", 0.3333, 1.0, 0.1651], ["Ga", 0.1667, 0.1667, 0.1651], ["Ga", 0.3333, 0.5, 0.1651], ["Ga", 0.5, 0.8333, 0.1651], ["Ga", 0.5, 0.3333, 0.1651], ["Ga", 0.6667, 0.6667, 0.1651], ["Ga", 0.8333, 1.0, 0.1651], ["Ga", 0.6667, 0.1667, 0.1651], ["Ga", 0.8333, 0.5, 0.1651], ["Ga", 0.0, 0.8333, 0.1651], ["Ga", 1.0, 0.3333, 0.1651], ["N", 0.0, 0.5, 0.1787], ["N", 0.1667, 0.8333, 0.1787], ["N", 0.0, 0.0, 0.1787], ["N", 0.1667, 0.3333, 0.1787], ["N", 0.3333, 0.6667, 0.1787], ["N", 0.3333, 0.1667, 0.1787], ["N", 0.5, 0.5, 0.1787], ["N", 0.6667, 0.8333, 0.1787], ["N", 0.5, 0.0, 0.1787], ["N", 0.6667, 0.3333, 0.1787], ["N", 0.8333, 0.6667, 0.1787], ["N", 0.8333, 0.1667, 0.1787], ["Ga", 0.0, 0.5, 0.2202], ["Ga", 0.1667, 0.8333, 0.2202], ["Ga", 0.0, 0.0, 0.2202], ["Ga", 0.1667, 0.3333, 0.2202], ["Ga", 0.3333, 0.6667, 0.2202], ["Ga", 0.3333, 0.1667, 0.2202], ["Ga", 0.5, 0.5, 0.2202], ["Ga", 0.6667, 0.8333, 0.2202], ["Ga", 0.5, 0.0, 0.2202], ["Ga", 0.6667, 0.3333, 0.2202], ["Ga", 0.8333, 0.6667, 0.2202], ["Ga", 0.8333, 0.1667, 0.2202], ["N", 0.1667, 0.6667, 0.2337], ["N", 0.3333, 1.0, 0.2337], ["N", 0.1667, 0.1667, 0.2337], ["N", 0.3333, 0.5, 0.2337], ["N", 0.5, 0.8333, 0.2337], ["N", 0.5, 0.3333, 0.2337], ["N", 0.6667, 0.6667, 0.2337], ["N", 0.8333, 1.0, 0.2337], ["N", 0.6667, 0.1667, 0.2337], ["N", 0.8333, 0.5, 0.2337], ["N", 0.0, 0.8333, 0.2337], ["N", 1.0, 0.3333, 0.2337], ["H", 0.3333, 1.0, 0.2554], ["H", 0.1667, 0.1667, 0.2554], ["H", 0.3333, 0.5, 0.2554], ["H", 0.5, 0.8333, 0.2554], ["H", 0.6667, 0.6667, 0.2554], ["H", 0.6667, 0.1667, 0.2554], ["H", 0.8333, 0.5, 0.2554], ["H", 0.0, 0.8333, 0.2554], ["H", 1.0, 0.3333, 0.2554], ["O", 0.2289, 0.6927, 0.6672], ["Al", 0.1682, 0.8473, 0.9007], ["Al", 0.9825, 0.0137, 0.6859], ["O", 0.1543, 0.1107, 0.838], ["O", 0.3187, 0.432, 0.8191], ["O", 0.1225, 0.1921, 0.771], ["O", 0.2705, 0.2687, 0.6842], ["O", 0.1998, 0.8582, 0.9621], ["O", 0.3515, 0.6469, 0.6308], ["O", 0.1508, 0.3072, 0.9636], ["O", 0.6431, 0.3393, 0.7859], ["O", 0.8216, 0.5075, 0.9187], ["O", 0.9879, 0.4057, 0.8985], ["O", 0.8911, 0.8261, 0.8194], ["O", 0.8001, 0.6789, 0.7681], ["O", 0.0395, 0.1193, 0.7161], ["Al", 0.5364, 0.9767, 0.8954], ["O", 0.2266, 0.0354, 0.8919], ["O", 0.5921, 0.8957, 0.7997], ["Al", 0.2894, 0.9948, 0.6491], ["La", 0.4969, 0.5972, 0.8582], ["O", 0.2954, 0.0227, 0.6873], ["O", 0.0972, 0.9414, 0.7463], ["Al", 0.5543, 0.3254, 0.7545], ["O", 0.144, 0.7678, 0.8136], ["Al", 0.4622, 0.4923, 0.7956], ["Al", 0.8421, 0.3337, 0.6483], ["O", 0.4241, 0.3535, 0.7746], ["O", 0.6702, 0.1364, 0.9123], ["O", 0.2471, 0.4071, 0.7337], ["O", 0.0277, 0.1125, 0.6547], ["Al", 0.1002, 0.9825, 0.8636], ["O", 0.927, 0.4247, 0.7745], ["Al", 0.154, 0.9108, 0.7132], ["O", 0.5475, 0.3099, 0.6793], ["O", 0.6076, 0.5722, 0.8186], ["Al", 0.1004, 0.3107, 0.7109], ["Al", 0.3835, 0.2138, 0.6954], ["O", 0.115, 0.5765, 0.8462], ["O", 0.3821, 0.2157, 0.7328], ["Al", 0.6553, 0.4498, 0.6506], ["O", 0.523, 0.6347, 0.7707], ["O", 0.5015, 0.9982, 0.9622], ["O", 0.4078, 0.7509, 0.8409], ["Al", 0.8399, 0.6496, 0.8984], ["O", 0.3521, 0.1993, 0.964], ["Al", 0.5672, 0.9078, 0.8374], ["O", 0.8035, 0.9623, 0.6803], ["Al", 0.752, 0.8696, 0.8903], ["O", 0.4236, 0.9587, 0.6362], ["La", 0.9686, 0.2151, 0.926], ["O", 0.5715, 0.0348, 0.8601], ["Al", 0.2509, 0.6971, 0.8222], ["O", 0.6976, 0.6852, 0.8956], ["O", 0.1071, 0.3263, 0.8543], ["O", 0.8169, 0.6116, 0.6328], ["O", 0.136, 0.6842, 0.9135], ["Al", 0.8259, 0.0162, 0.6441], ["O", 0.6907, 0.8637, 0.8521], ["Al", 0.1858, 0.5165, 0.6499], ["O", 0.1506, 0.4382, 0.6835], ["O", 0.379, 0.3374, 0.8674], ["Al", 0.8009, 0.4037, 0.8014], ["O", 0.1963, 0.3686, 0.6314], ["Al", 0.3319, 0.2198, 0.8959], ["Al", 0.6515, 0.1487, 0.9487], ["O", 0.9297, 0.9597, 0.8712], ["O", 0.0474, 0.0267, 0.961], ["O", 0.632, 0.8834, 0.6339], ["Al", 0.1988, 0.187, 0.9514], ["La", 0.0414, 0.723, 0.7699], ["O", 0.6609, 0.7474, 0.7181], ["Al", 0.2827, 0.2874, 0.7514], ["O", 0.8318, 0.4064, 0.6801], ["O", 0.0953, 0.8191, 0.865], ["O", 0.7325, 0.5651, 0.6821], ["O", 0.0103, 0.4766, 0.634], ["Al", 0.2404, 0.288, 0.844], ["O", 0.1404, 0.748, 0.7214], ["Al", 0.0077, 0.6693, 0.8417], ["La", 0.9889, 0.665, 0.6675], ["Al", 0.8283, 0.2961, 0.7471], ["O", 0.8032, 0.7802, 0.9688], ["O", 0.8583, 0.5799, 0.8659], ["O", 0.1425, 0.8521, 0.6337], ["La", 0.036, 0.3178, 0.8049], ["O", 0.8034, 0.1583, 0.963], ["La", 0.2912, 0.65, 0.7144], ["Al", 0.7614, 0.0162, 0.7852], ["O", 0.832, 0.1771, 0.6339], ["Al", 0.5145, 0.3314, 0.9474], ["O", 0.4896, 0.7995, 0.6843], ["O", 0.4669, 0.8307, 0.7442], ["Al", 0.9168, 0.8831, 0.9406], ["O", 0.8702, 0.0794, 0.815], ["O", 0.0019, 0.4712, 0.9584], ["O", 0.4952, 0.2893, 0.9123], ["Al", 0.4629, 0.7567, 0.7767], ["O", 0.8336, 0.9571, 0.7593], ["O", 0.9434, 0.2917, 0.7235], ["Al", 0.9907, 0.5338, 0.9252], ["O", 0.7485, 0.1387, 0.7657], ["O", 0.3596, 0.7115, 0.96], ["O", 0.2038, 0.2334, 0.9164], ["Al", 0.6918, 0.4105, 0.7032], ["Al", 0.3384, 0.8545, 0.9464], ["O", 0.3674, 0.9129, 0.9108], ["O", 0.8644, 0.8991, 0.6252], ["Al", 0.1346, 0.4757, 0.8738], ["Al", 0.7787, 0.6657, 0.8051], ["O", 0.8797, 0.5835, 0.8118], ["La", 0.6731, 0.966, 0.7211], ["O", 0.5758, 0.8398, 0.902], ["O", 0.2895, 0.6604, 0.7884], ["O", 0.8327, 0.3272, 0.8309], ["Al", 0.0131, 0.0416, 0.7513], ["O", 0.2959, 0.1492, 0.6341], ["O", 0.0143, 0.8758, 0.6897], ["O", 0.6947, 0.3313, 0.6313], ["O", 0.842, 0.9663, 0.9217], ["O", 0.5164, 0.4851, 0.96], ["Al", 0.4126, 0.8032, 0.652], ["Al", 0.8662, 0.9481, 0.8364], ["La", 0.447, 0.6217, 0.9275], ["La", 0.7457, 0.3311, 0.8745], ["O", 0.9762, 0.8042, 0.9162], ["O", 0.6815, 0.2938, 0.7309], ["O", 0.6373, 0.2923, 0.9627], ["O", 0.3011, 0.5427, 0.8903], ["Al", 0.6581, 0.6425, 0.7455], ["Al", 0.2055, 0.2363, 0.6506], ["O", 0.6196, 0.4782, 0.732], ["La", 0.6448, 0.7106, 0.6692], ["O", 0.5332, 0.4934, 0.6356]]}, "definitions": "The barrier for holes is the channel's valence edge less the insulator's, and that for electrons is the insulator's conduction edge less the channel's. By our own rule, the glass's valence edge passes over one filled level for every 20 anions, which in oxides usually puts it 0.2 to 0.7 eV under the highest, and with nitrogen can put it further. Its conduction edge passes over up to as many empty levels that are spread over fewer than ten atoms.", "run_times": ["r²SCAN and HSE06 on the channel's crystal (4 atoms): 11 s on 16 vCPUs (Intel Xeon).", "melt, quench and vibrations of the glass with PET-MAD, 6 runs (115 atoms): 1,783 to 2,730 s each on 4 vCPUs (AMD EPYC).", "r²SCAN relaxation of the glass in the DFT code, 6 runs (115 atoms): 101 to 402 s each on 16 vCPUs (AMD EPYC, Intel Xeon).", "levels of the glass in the DFT code, once with HSE06 and twice with dielectric-dependent PBE0, 6 runs (115 atoms): 206 to 384 s each on 16 vCPUs (AMD EPYC, Intel Xeon).", "melt and quench of the insulator on the channel with PET-MAD, 10 runs (302 atoms): 1,534 to 2,166 s each on 16 vCPUs (AMD EPYC, Intel Xeon).", "r²SCAN relaxation of the stack in the DFT code, 10 runs (392 atoms): 335 to 728 s each on 16 vCPUs (AMD EPYC, Intel Xeon)."]}